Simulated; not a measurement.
{"formula": "MgIn15Sn4", "space_group": "P4/mmm", "property": "electric field gradients and quadrupole couplings", "method": {"name": "r²SCAN", "program": "dft", "known_error": "In our tests on 74 crystals, 83 quadrupole couplings of various elements lay typically 10% from the measured ones, and within 25% four times in five, though small ones can be far off."}, "notes": ["The gradients are for atoms at rest. Vzz is the tensor's principal value of largest size. A coupling is the size of eQVzz/h, for the isotope's tabulated quadrupole moment Q (Stone, IAEA, INDC(NDS)-0833, 2021). A site's number counts its element's sites in the structure's order.", "Spin–orbit coupling is left out, which can move the gradients at and beside In and Sn. In our tests it moved some heavy elements' by next to nothing, and Bi's in Bi₂Se₃ by over half.", "The remaining notes are on the crystal's structure and ground state.", "r²SCAN puts grey tin, the reference for Sn, about 0.1 eV per atom too far below white tin, the metal (against the real difference in Mehl et al., arXiv:2010.07168). So a metal's formation energy can be about 0.1 eV too high for each Sn atom, as our fit to measured intermetallics also finds, with a wide scatter. That changes its energy above the hull only where elemental Sn is a competing phase."], "caution": "Some of these results are doubtful; see the notes after them.", "values": {"sites": {"Mg": {"Vzz_1e21_V_per_m2": 0.19, "asymmetry": 0.0, "isotope": "25Mg", "quadrupole_coupling_size_MHz": 0.898, "highest_NQR_line_MHz": 0.269}, "In1": {"Vzz_1e21_V_per_m2": 7.82, "asymmetry": 0.0, "Vzz_axis": "along c", "isotope": "115In", "quadrupole_coupling_size_MHz": 146, "highest_NQR_line_MHz": 24.3}, "In2": {"Vzz_1e21_V_per_m2": 4.43, "asymmetry": 0.28, "Vzz_axis": "along c", "isotope": "115In", "quadrupole_coupling_size_MHz": 82.8, "highest_NQR_line_MHz": 13.7}, "In3": {"Vzz_1e21_V_per_m2": 5.51, "asymmetry": 0.0, "Vzz_axis": "along c", "isotope": "115In", "quadrupole_coupling_size_MHz": 103, "highest_NQR_line_MHz": 17.2}, "In4": {"Vzz_1e21_V_per_m2": 6.95, "asymmetry": 0.0, "Vzz_axis": "along c", "isotope": "115In", "quadrupole_coupling_size_MHz": 130, "highest_NQR_line_MHz": 21.6}, "In5": {"Vzz_1e21_V_per_m2": 3.01, "asymmetry": 0.21, "Vzz_axis": "along c", "isotope": "115In", "quadrupole_coupling_size_MHz": 56.3, "highest_NQR_line_MHz": 9.34}, "In6": {"Vzz_1e21_V_per_m2": 5.05, "asymmetry": 0.06, "Vzz_axis": "along c", "isotope": "115In", "quadrupole_coupling_size_MHz": 94.2, "highest_NQR_line_MHz": 15.7}, "Sn1": {"Vzz_1e21_V_per_m2": 6.1, "asymmetry": 0.0}, "Sn2": {"Vzz_1e21_V_per_m2": 4.97, "asymmetry": 0.0}}}, "structure": {"cell": {"a": 4.489, "c": 25.995}, "sites": [["Mg", "1a", 0, 0, 0], ["In", "1c", 0.5, 0.5, 0], ["In", "2e", 0, 0.5, 0.5], ["In", "2h", 0.5, 0.5, 0.1892], ["In", "2h", 0.5, 0.5, 0.3947], ["In", "4i", 0, 0.5, 0.0928], ["In", "4i", 0, 0.5, 0.2959], ["Sn", "2g", 0, 0, 0.199], ["Sn", "2g", 0, 0, 0.4012]], "relaxed_in": "r²SCAN", "starting_structure": "a calculated one from the Alexandria database"}, "ground_state": {"method": "r²SCAN", "program": "dft", "energy_above_hull_meV_per_atom": 55, "magnetic_order": "none"}, "notes_on_the_results": {"notes": ["At In1, a coarser mesh of k-points changes the gradient by 8%.", "At In2, a coarser mesh of k-points changes the gradient by 11%.", "At In5, a coarser mesh of k-points changes the gradient by 13%.", "At In6, a coarser mesh of k-points changes the gradient by 7%.", "By Löwdin's projections, In1's p orbital along the axis of Vzz holds 0.57 electrons, and the two across it 0.79 each on average; In3's p orbital along the axis of Vzz holds 0.52 electrons, and the two across it 0.59 each on average; In4's p orbital along the axis of Vzz holds 0.51 electrons, and the two across it 0.59 each on average. These counts move charge from anions to cations, so they compare only between sites with like neighbours, and to about 0.03 electron. In our tests such counts followed large changes of a gradient, but not always those of about 10%.", "At Mg, Sn1 and Sn2, a coarser mesh of k-points may change the gradient by up to a quarter, or by 0.04 × 10²¹ V/m² where it is small."]}, "run_times": {"this_property": ["r²SCAN single point with electric field gradients, 2 runs (20 atoms): 10 s (162 k-points) and 38 s (392 k-points) on 16 vCPUs.", "r²SCAN single point (20 atoms, 484 k-points): 25 s on 16 vCPUs (AMD EPYC).", "Together these used 19 vCPU-minutes."]}}